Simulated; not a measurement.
{"material": "amorphous Ta₈₀Nb₂₀ oxide", "family": "optical oxide films and glasses", "design": {"base": "Ta", "second": "Nb", "second_percent": 20, "third": null, "third_percent": 0, "fourth": null, "fourth_percent": 0}, "nominal_atomic_percent": {"Nb": 5.71, "O": 71.43, "Ta": 22.86}, "method": "One cell of this glass, which learned potentials quenched from the melt and DFT then relaxed. One cell's values scatter about the glass's. Springs kept the hot anions from pairing. So fast a quench leaves more disorder than a real glass has, and the composition may really crystallise or unmix. VASP then calculated the cells in r²SCAN+rVV10 at one k-point, without spin. A cell counts as relaxed if no force is over 0.15 eV/Å. A learned potential proposes how the ions follow a strain or a field, and directions in which it slides are pinned. That can leave one cell's modulus a fifth too high. The moduli are Voigt's averages, an upper bound. Neighbours are counted within 1.32 times the cation's usual distance to its three nearest anions, and their means are over the cations. The mean bond length averages each kind of bond's median. The formation energy is from the elements' crystals and molecules, whose runs had their own cutoff and k-meshes, with no correction. The electrons' responses are plain r²SCAN's. The spectrum is of independent electrons on a finer mesh, with the empty bands raised by HSE06's shift. Tauc's line is fitted where α is 30,000 to 200,000 per cm, and no gap is given where it ends well below the cells' lowest transitions. The index is at 633 nm, from ε∞ in a finite field, with that spectrum's dispersion.", "check_against_measurements": {"summary": "Against measurements on dense films and bulk glasses of oxides and oxynitrides, this method's mean error, and its root-mean-square error in a change, were: density 1% low and 5% (45 cases); Young's modulus 18% low and 21% (29 cases); index 1% high and 3% (34 cases); dielectric constant κ 3% low and 37% (76 cases); Tauc gap 13% low and 23% (31 cases, and 1 with no value). Over amorphous materials of all sorts, they were 1% high and 2% for 50 bond lengths, and 1% high and 13% for 53 coordination numbers. No formation energy or thermal conductivity was compared.", "properties": {"density": {"bar": "met", "least_change_taken_as_resolved": "12%"}, "Young's modulus": {"bar": "missed, with an error in a change of 21% (23% among films), against a bar of 11% and 64% for predicting no change", "least_change_taken_as_resolved": "26%"}, "refractive index": {"bar": "missed, with an error in a change of 4.1% among films, against a bar of 3.5% and 19% for predicting no change", "least_change_taken_as_resolved": "7%"}, "dielectric constant κ": {"bar": "missed, with an error in a change of 37% (45% among films), against a bar of 15% and 90% for predicting no change", "least_change_taken_as_resolved": "57%"}, "Tauc gap": {"bar": "missed, with an error in a change of 23%, against a bar of 9% and 39% for predicting no change", "least_change_taken_as_resolved": "26%"}, "mean bond length": {"bar": "missed, with an error in a change of 2.7% among films, against a bar of 2% and 22% for predicting no change", "least_change_taken_as_resolved": "4%"}, "mean coordination number": {"bar": "missed, with an error in a change of 13% (15% among films), against a bar of 10% and 69% for predicting no change", "least_change_taken_as_resolved": "17%"}}}, "atoms_in_the_cell": {"Nb": 5, "O": 70, "Ta": 23}, "density_g_per_cm3": 7.141, "youngs_modulus_gpa": 116.091, "mean_coordination": 5.75, "mean_bond_length_angstrom": 1.967, "formation_energy_ev_per_atom": -3.013, "static_dielectric_constant": 21.073, "refractive_index": 2.167, "tauc_gap_ev": 4.456, "bulk_modulus_gpa": 87.074, "shear_modulus_gpa": 45.426, "electronic_dielectric_constant": 4.486, "hse06_gap_between_levels_at_gamma_ev": 4.598, "failures": [], "structure_from_the_learned_potential": {"cubic_cell_side_angstrom": 11.053, "positions_angstrom": {"Nb": [[8.075, 1.464, 4.048], [5.258, 3.191, 3.115], [8.099, 10.094, 0.918], [5.519, 10.896, 2.774], [8.024, 3.639, 10.665]], "O": [[3.676, 9.031, 0.337], [7.63, 0.012, 2.7], [3.941, 2.143, 6.459], [9.994, 4.479, 3.801], [0.555, 3.146, 2.14], [7.525, 5.355, 11.029], [0.887, 0.258, 1.763], [9.379, 6.123, 1.549], [6.009, 1.47, 3.985], [8.54, 2.959, 5.26], [9.402, 9.139, 5.76], [5.458, 8.773, 9.394], [9.167, 0.617, 0.757], [9.863, 9.331, 0.177], [9.25, 9.444, 8.41], [5.235, 6.181, 9.29], [7.383, 4.844, 6.223], [3.024, 3.683, 10.693], [0.323, 10.846, 6.316], [2.347, 4.241, 5.558], [6.847, 4.063, 8.499], [7.708, 8.121, 10.836], [7.474, 10.545, 10.192], [9.146, 3.467, 9.137], [3.088, 0.95, 10.954], [5.112, 1.471, 1.678], [1.073, 5.885, 2.493], [8.199, 8.462, 2.296], [9.68, 1.585, 3.134], [4.695, 2.154, 9.235], [4.697, 4.595, 7.161], [2.672, 10.977, 8.071], [1.616, 8.742, 5.059], [5.61, 6.971, 0.969], [9.305, 3.347, 0.951], [3.434, 2.456, 3.54], [0.305, 4.845, 11.024], [6.799, 2.078, 6.987], [4.931, 4.504, 4.421], [3.623, 10.648, 2.536], [7.243, 5.944, 3.065], [5.358, 6.886, 6.323], [1.213, 5.04, 8.544], [7.251, 3.423, 3.195], [0.506, 2.075, 10.71], [11.036, 0.003, 8.847], [8.498, 0.318, 5.403], [3.178, 6.733, 4.208], [0.653, 6.165, 5.132], [0.055, 7.371, 9.56], [2.565, 0.273, 5.23], [6.094, 9.868, 1.341], [6.498, 2.609, 10.89], [1.801, 8.569, 2.199], [1.262, 8.706, 7.865], [4.785, 3.879, 1.455], [2.752, 6.581, 6.995], [0.71, 2.497, 5.02], [2.858, 6.976, 9.954], [10.568, 8.07, 3.444], [3.901, 9.139, 6.543], [5.335, 10.075, 4.499], [9.275, 1.511, 7.456], [6.753, 9.646, 7.266], [10.125, 4.246, 6.734], [7.524, 7.167, 8.213], [1.707, 2.378, 8.533], [8.965, 6.451, 4.991], [6.984, 8.215, 4.711], [1.41, 9.965, 10.529]], "Ta": [[5.225, 2.819, 7.602], [5.701, 8.889, 5.924], [8.09, 4.809, 4.42], [9.691, 10.759, 6.91], [3.703, 5.671, 5.595], [1.271, 7.444, 3.713], [4.496, 2.406, 0.109], [7.58, 6.799, 1.364], [1.722, 0.689, 9.422], [10.687, 1.609, 1.457], [2.153, 9.857, 6.455], [8.447, 3.201, 7.317], [4.604, 7.614, 10.588], [2.368, 10.064, 1.299], [8.857, 8.156, 4.317], [0.221, 4.358, 5.305], [10.789, 4.852, 1.753], [2.57, 2.117, 5.111], [7.339, 8.986, 9.097], [1.684, 6.884, 8.547], [1.352, 3.702, 9.913], [6.275, 5.856, 7.805], [10.84, 9.232, 9.7]]}}, "structure_relaxed_by_dft": {"cubic_cell_side_angstrom": 11.014, "positions_angstrom": {"Nb": [[8.044, 1.455, 4.05], [5.267, 3.199, 3.092], [8.043, 10.074, 0.921], [5.483, 10.863, 2.774], [7.999, 3.626, 10.624]], "O": [[3.667, 9.018, 0.32], [7.59, 0.015, 2.693], [3.932, 2.127, 6.425], [9.961, 4.462, 3.777], [0.571, 3.135, 2.138], [7.481, 5.33, 11.001], [0.851, 0.24, 1.755], [9.334, 6.102, 1.546], [5.981, 1.478, 3.992], [8.507, 2.965, 5.243], [9.417, 9.098, 5.758], [5.4, 8.731, 9.343], [9.106, 0.638, 0.743], [9.792, 9.296, 0.188], [9.198, 9.4, 8.4], [5.221, 6.134, 9.293], [7.362, 4.842, 6.237], [3.002, 3.656, 10.604], [0.349, 10.846, 6.279], [2.356, 4.218, 5.534], [6.843, 4.035, 8.501], [7.638, 8.099, 10.804], [7.407, 10.53, 10.156], [9.16, 3.468, 9.122], [3.059, 0.915, 10.943], [5.118, 1.47, 1.665], [1.099, 5.86, 2.476], [8.166, 8.45, 2.303], [9.651, 1.576, 3.135], [4.67, 2.093, 9.204], [4.693, 4.571, 7.145], [2.673, 10.928, 8.057], [1.604, 8.702, 5.054], [5.561, 6.923, 1.013], [9.285, 3.344, 0.96], [3.435, 2.457, 3.503], [0.32, 4.845, 10.966], [6.796, 2.066, 6.956], [4.946, 4.496, 4.414], [3.597, 10.646, 2.543], [7.214, 5.935, 3.075], [5.345, 6.855, 6.298], [1.184, 5.013, 8.45], [7.247, 3.403, 3.153], [0.508, 2.057, 10.662], [10.977, 10.997, 8.792], [8.492, 0.306, 5.39], [3.2, 6.73, 4.184], [0.673, 6.143, 5.104], [0.018, 7.306, 9.529], [2.589, 0.257, 5.193], [6.044, 9.818, 1.339], [6.482, 2.584, 10.843], [1.827, 8.554, 2.19], [1.226, 8.678, 7.844], [4.772, 3.883, 1.424], [2.758, 6.561, 6.978], [0.699, 2.479, 5.001], [2.824, 6.934, 9.936], [10.548, 8.036, 3.408], [3.89, 9.088, 6.531], [5.317, 10.039, 4.498], [9.267, 1.516, 7.43], [6.723, 9.676, 7.251], [10.085, 4.254, 6.718], [7.49, 7.164, 8.185], [1.662, 2.348, 8.452], [8.968, 6.422, 5.001], [6.987, 8.187, 4.725], [1.377, 9.925, 10.483]], "Ta": [[5.214, 2.784, 7.581], [5.684, 8.857, 5.915], [8.076, 4.809, 4.411], [9.689, 10.722, 6.908], [3.714, 5.661, 5.584], [1.3, 7.418, 3.684], [4.478, 2.397, 0.105], [7.536, 6.796, 1.352], [1.696, 0.682, 9.396], [10.63, 1.612, 1.456], [2.146, 9.836, 6.434], [8.435, 3.204, 7.302], [4.574, 7.562, 10.567], [2.367, 10.061, 1.275], [8.853, 8.129, 4.3], [0.233, 4.341, 5.292], [10.758, 4.838, 1.736], [2.569, 2.113, 5.074], [7.269, 8.983, 9.043], [1.653, 6.858, 8.513], [1.321, 3.685, 9.828], [6.259, 5.821, 7.792], [10.774, 9.169, 9.669]]}}, "run_times": ["melt and quench on the learned potential PET-MAD-S 1.6 (with VASP's single points, to correct its pressure), 6 runs (98 atoms): 7,315 to 9,386 s each on 4 vCPUs (AMD EPYC).", "r²SCAN+rVV10 relaxation in VASP, 6 runs (98 atoms): 492 to 1,377 s each on 16 vCPUs (AMD EPYC, Intel Xeon).", "r²SCAN response to a field in VASP, 4 runs (98 atoms): 1,904 to 6,591 s each on 16 vCPUs (AMD EPYC, Intel Xeon).", "r²SCAN+rVV10 force constants in VASP, 4 runs (98 atoms): 598 to 1,140 s each on 16 vCPUs (AMD EPYC, Intel Xeon).", "r²SCAN+rVV10 elastic constants in VASP, 6 runs (98 atoms): 886 to 1,674 s each on 16 vCPUs (AMD EPYC, Intel Xeon).", "HSE06 levels in VASP, 4 runs (98 atoms): 301 to 953 s each on 16 vCPUs (AMD EPYC, Intel Xeon).", "r²SCAN optical spectrum in VASP, 4 runs (98 atoms): 920 to 1,630 s each on 16 vCPUs (AMD EPYC)."]}